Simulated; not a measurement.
{"formula": "Sc4InBiO", "space_group": "Cmcm", "property": "a calculation that gave no result", "of": {"calculation": "magnetocrystalline anisotropy", "settings": {"functional": "r2SCAN", "self-consistent": false}}, "method": {"name": "magnetocrystalline anisotropy, for the crystal as relaxed in r²SCAN", "program": "dft"}, "caution": "The crystal's structure or ground state is in some doubt; see the notes after the results.", "structure": {"cell": {"a": 6.124, "b": 15.417, "c": 6.125}, "sites": [["Sc", "4c", 0, 0.0857, 0.25], ["Sc", "4c", 0, 0.4085, 0.25], ["Sc", "8d", 0.25, 0.25, 0], ["In", "4c", 0, 0.8918, 0.25], ["Bi", "4c", 0, 0.6046, 0.25], ["O", "4c", 0, 0.2511, 0.25]], "relaxed_in": "r²SCAN", "starting_structure": "a calculated one from the Alexandria database"}, "ground_state": {"method": "r²SCAN", "program": "dft", "energy_above_hull_meV_per_atom": 81, "magnetic_order": "ferromagnetic"}, "notes_on_the_results": {"notes": ["The anisotropy is not settled, since the spins' response to spin–orbit coupling could not be solved.", "The remaining notes are on the crystal's structure and ground state.", "DFT often gives a metal weak moments that the real one lacks, so this one's may not be real."]}, "run_times": {"this_calculation": ["r²SCAN single point with force-theorem magnetic anisotropy, stopped by an error (14 atoms, 162 k-points, spin-polarised): 1.8 min on 16 vCPUs (Intel Xeon)."]}}